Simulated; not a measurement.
{"formula": "KPbAcO3", "space_group": "P2_1/m", "property": "spin–orbit splittings at the band edges", "method": {"name": "r²SCAN with spin–orbit coupling", "program": "dft", "known_error": "In our tests on 11 semiconductors with no atom heavier than tellurium, r²SCAN's split-off energies were typically 5% under the measured ones (in Carrier and Wei, arXiv:cond-mat/0403409), while its gaps are usually too narrow, and its spin splittings have had only one test against measurement (Sakano et al., arXiv:1205.3005)."}, "notes": ["The bands, and so the gap, were made self-consistent with spin–orbit coupling, with no atom moved.", "The crystal has an inversion, which with time reversal keeps every level twofold, so no band's spins are split.", "Coordinates of k are in the reciprocal axes of the conventional cell.", "The remaining notes are on the crystal's structure and ground state.", "The gap in r²SCAN+rVV10 is typically 20 to 30% too narrow, by our tests.", "With spin–orbit coupling a gap in r²SCAN+rVV10 is usually too narrow, so it needn't be nearer the real one than the gap without."], "values": {"r²SCAN_gap_without_the_coupling_eV": 2.45, "r²SCAN_gap_with_the_coupling_eV": 2.27, "valence_top_at": "near k = (0.5, 0.45, −0.5)", "conduction_bottom_at": "zone-boundary point k = (0, 0, 0.5)", "valence_spin_splitting_meV": 0, "valence_spin_splitting_coefficient_α_eV_Å": 0, "conduction_spin_splitting_meV": 0, "conduction_spin_splitting_coefficient_α_eV_Å": 0}, "structure": {"cell": {"a": 7.059, "b": 3.748, "c": 9.088, "beta": 94.38}, "sites": [["K", "2e", 0.1043, 0.25, 0.303], ["Pb", "2e", 0.7413, 0.25, 0.0195], ["Ac", "2e", 0.4021, 0.25, 0.6626], ["O", "2e", 0.1447, 0.25, 0.8335], ["O", "2e", 0.4949, 0.25, 0.162], ["O", "2e", 0.6914, 0.25, 0.5114]], "relaxed_in": "r²SCAN+rVV10", "starting_structure": "a calculated one from the Alexandria database"}, "ground_state": {"method": "r²SCAN+rVV10", "program": "dft", "energy_above_hull_meV_per_atom": 103, "magnetic_order": "none"}, "notes_on_the_results": {"notes": ["Without the coupling, neither edge is a threefold level that lies clear of the other bands, so no split-off energy is given."]}, "run_times": {"this_property": ["r²SCAN single point, 2 runs (12 atoms): 15 s (40 k-points) and 44 s (168 k-points) on 4 vCPUs (Intel Xeon).", "r²SCAN single point with band energies (12 atoms, 40 k-points, bands at 96 k-points): 13 s on 16 vCPUs (Intel Xeon).", "r²SCAN single point with band energies, 2 runs (12 atoms, 40 k-points): 24 s (bands at 16 k-points) and 34 s (bands at 47 k-points) on 4 vCPUs (Intel Xeon).", "r²SCAN+SOC single point with band energies (12 atoms, 40 k-points, with a search for the band edges over many further k-points): 8.4 min on 16 vCPUs (Intel Xeon).", "Together these used 2.4 vCPU-hours."]}}